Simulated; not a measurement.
{"formula": "MoN2F4", "space_group": "P-1", "property": "lattice thermal conductivity", "of": {"temperature_K": 600}, "method": {"name": "the phonons' Boltzmann equation by relaxation times, with three-phonon and isotope scattering but none by spins, and wave-like tunnelling between branches, on forces from r²SCAN+U+rVV10", "program": "The DFT code and phono3py 4.13, with our own scripts for the force constants", "known_error": "In our tests near 300 K, some in PBEsol, crystals that were too anharmonic for this method or had imaginary modes came out at 0.3 to 4 times the measured value."}, "notes": ["The crystal is taken as perfectly ordered, and any mixing of its elements on one kind of site, as in a solid solution, would usually lower the conductivity, and greatly if their masses differ widely.", "Wavevectors q are in the reciprocal axes of the conventional cell.", "The remaining notes are on the crystal's structure and ground state.", "r²SCAN+U+rVV10 can choose the wrong magnetic order, or give one to a crystal that really has none."], "caution": "Some of these results are doubtful; see the notes after them.", "values": {"conductivity_W_per_m_K": null}, "structure": {"cell": {"a": 3.276, "b": 4.461, "c": 8.276, "alpha": 114.96, "beta": 91.38, "gamma": 91.27}, "sites": [["Mo", "1a", 0, 0, 0], ["N", "2i", 0.5389, 0.1103, 0.4897], ["F", "2i", -0.0034, 0.7877, 0.1535], ["F", "2i", 0.4999, 0.7358, 0.8681]], "relaxed_in": "r²SCAN+U+rVV10 (U = 2.7 eV on Mo)", "starting_structure": "a calculated one from the Alexandria database"}, "ground_state": {"method": "r²SCAN+U+rVV10", "program": "dft", "energy_above_hull_meV_per_atom": 70, "magnetic_order": "antiferromagnetic"}, "notes_on_the_results": {"notes": ["Those differ slightly, which adds to the error of any difference between the runs, and can by itself fail a check.", "The conductivity isn't settled, since the fitted force constants give imaginary phonons, among them one of 90i cm⁻¹ at q = (1/12, 1/6, −1/2) (in the Brillouin zone of P-1), with 99% of its kinetic energy on N, so the crystal is probably unstable at 0 K in this method.", "With the imaginary modes simply left out, phono3py gives 25 W/(m K) at 600 K, as a mean over directions, with principal values from 0.93 to 73. That is by relaxation times and tunnelling, and without four-phonon scattering. It may be far off, and counts as no value. In our test in DFT, five real crystals with modes of up to 110i cm⁻¹ came out at 0.3 to 1.9 times their measured conductivities.", "The forces are those of the antiferromagnetic state that was calculated, at 0 K. Its spins or orbitals then have less symmetry than the crystal, so the fit averages the force constants over their domains, and misses the harmonic forces by 7.9%. Heat that the spins carry is left out, and so is their scattering of phonons. That scattering would lower the lattice's part, above all where the spins are disordered. In our test at 300 K, MnF₂, MnO and MnTe, and NiO and Fe₂O₃ with a U, came out at 0.7 to 1.4 times their measured conductivities, but Cr₂O₃ at 3.4 times.", "Its harmonic spectrum, by frozen waves, leaves it unsettled whether any mode is imaginary.", "The remaining notes are on the crystal's structure and ground state.", "A U works against bonds between atoms of Mo or W, and favours moments in their place. In this crystal, atoms of Mo or W have moments, and their polyhedra share edges or faces. Not all such neighbours really bond. But if these do, their moments, their couplings and the gap may be false, and a form with shorter bonds may be more stable.", "The gap in r²SCAN+U+rVV10 may be too narrow, but a U on Mo or W can also open a gap in a crystal that is really a metal."]}, "run_times": {"this_property": ["Drawing of randomly displaced supercells: 2 s on 4 vCPUs (AMD EPYC).", "r²SCAN+U+rVV10 single point, 52 runs (spin-polarised): from 57 s (112 atoms, 3 k-points) to 10 min (112 atoms, 2×2×2 k-mesh) on 16 vCPUs (AMD EPYC), summing to 2.9 h.", "r²SCAN+U+rVV10 single point, with its SCF unconverged (140 atoms, 4 k-points, spin-polarised): 35 min on 16 vCPUs (AMD EPYC).", "r²SCAN+U+rVV10 single point (140 atoms, 4 k-points, spin-polarised): 86 min on 32 vCPUs (Intel Xeon).", "r²SCAN+U+rVV10 single point (140 atoms, 4 k-points, spin-polarised): 12 min on 16 vCPUs (AMD EPYC).", "PBEsol+U single point, 2 runs (28 atoms, 24 k-points, spin-polarised): 8 to 10 s each on 16 vCPUs (AMD EPYC).", "PBEsol+U search for the lowest filling of the orbitals (28 atoms, 10 k-points, spin-polarised, light settings): 2.3 min on 4 vCPUs (AMD EPYC).", "PBEsol+U relaxation, 3 runs (28 atoms, spin-polarised): from 10 s (20 k-points, 2 steps) to 75 s (24 k-points, 25 steps) on 16 vCPUs (AMD EPYC), summing to 1.9 min.", "PBEsol+U single point with band energies, 2 runs (28 atoms, 84 k-points, spin-polarised): 28 s (bands at 37 k-points) and 40 s (bands at 70 k-points) on 16 vCPUs (AMD EPYC).", "PBEsol+U DFPT permittivity and Born charges with their ground state (28 atoms, 28 k-points, further k-points of its own for the field's response, spin-polarised): 1.8 min on 16 vCPUs (AMD EPYC).", "phono3py, harmonic phonons, after a fit of force constants to given forces (7 atoms, 1,547 q-points): 85 s on 16 vCPUs (AMD EPYC).", "phono3py, phonon Boltzmann transport by relaxation times with three-phonon scattering, after a fit of force constants to given forces (7 atoms, 1,547 q-points): 7.1 min on 16 vCPUs (AMD EPYC).", "Together these used 109 vCPU-hours."]}}